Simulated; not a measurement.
{"formula": "RbNaAgCl3", "space_group": "P2_1/m", "property": "relaxed structure and formation energy", "method": {"name": "r²SCAN+rVV10", "program": "dft"}, "notes": ["A learned potential took the relaxation's first steps, and DFT finished it. No distortion of lower symmetry was looked for, except any that an order of spins or orbitals brings, so the crystal may be unstable against one.", "The hull is built from a list of measured and predicted phases of these elements, in the same method. Most of those were relaxed by a learned potential and then loosely by DFT, which in a few left the potential's cell as it was.", "In our tests the cohesive energies of 22 transition metals missed by 0.4 eV per atom on average, and a compound carries its elements' errors in proportion.", "A label such as Cl1 counts that element's sites, in the structure's order.", "The formation energy is relative to bcc Rb, bcc Na, fcc Ag and Cl₂ molecules.", "Our list of phases has no other structure of this formula, so none was compared.", "r²SCAN+rVV10 puts Cu's and Ag's filled d levels too high, so such a compound's gap is typically 1 to 2 eV too narrow, and can close."], "structure": {"cell": {"a": 8.348, "b": 4.207, "c": 9.562, "beta": 109.1}, "sites": [["Rb", "2e", 0.2272, 0.25, 0.2399], ["Na", "2e", 0.6677, 0.25, 0.1283], ["Ag", "2e", 0.1089, 0.25, 0.6008], ["Cl", "2e", 0.0971, 0.25, 0.863], ["Cl", "2e", 0.5238, 0.25, 0.8321], ["Cl", "2e", 0.7592, 0.25, 0.476]], "relaxed_in": "r²SCAN+rVV10", "before_relaxation": {"source": "a calculated one from the Alexandria database", "space_group": "P2_1/m", "cell": {"a": 8.726, "b": 4.257, "c": 9.927, "beta": 106.51}, "sites": [["Rb", "2e", 0.2096, 0.25, 0.2248], ["Na", "2e", 0.6554, 0.25, 0.1289], ["Ag", "2e", 0.1106, 0.25, 0.6007], ["Cl", "2e", 0.1072, 0.25, 0.8573], ["Cl", "2e", 0.5399, 0.25, 0.8406], ["Cl", "2e", 0.7743, 0.25, 0.4853]]}}, "values": {"formation_energy_eV_per_atom": -1.662, "energy_above_hull_meV_per_atom": 44, "cohesive_energy_eV_per_atom": 3.17, "band_gap_eV": 2.97, "gap_is_direct": true, "least_direct_gap_eV": 2.97, "density_g_per_cm3": 3.38, "volume_Å3_per_atom": 26.44, "magnetic_order": "none", "dimensions_of_bonding": 3, "is_polar": false, "nearest_neighbours_Å": {"Ag–Cl": 2.54, "Na–Cl": 2.69, "Rb–Cl": 3.19}, "neighbours": {"Rb": "7 Cl (2 at 3.19, 2 at 3.31 and 3 at 3.41 Å)", "Na": "6 Cl at 2.69 to 3.16 Å [NaCl₆ octahedron, uneven bonds, angles 79 to 100°]", "Ag": "4 Cl (1 at 2.54, 2 at 2.59 and 1 at 2.77 Å) and 2 Ag at 3.02 Å [AgCl₄ tetrahedron, angles 93 to 116°]", "Cl1": "1 Ag at 2.54 Å, 2 Na at 2.86 Å and 3 Rb (2 at 3.31 and 1 at 3.41 Å)", "Cl2": "3 Na (1 at 2.69 and 2 at 2.74 Å) and 2 Rb at 3.19 Å", "Cl3": "3 Ag (2 at 2.59 and 1 at 2.77 Å), 1 Na at 3.16 Å and 2 Rb at 3.41 Å"}, "shortest_distances_of_other_pairs_Å": {"Na–Ag": 3.38, "Na–Na": 3.71, "Rb–Ag": 3.89}, "lowest_mixture_of_other_formulas": [{"formula": "Rb2AgCl3", "space_group": "Pnma", "share_of_atoms": 0.5, "formation_energy_eV_per_atom": -1.755, "structure_is_from": "the Materials Project"}, {"formula": "NaCl", "space_group": "Fm-3m", "share_of_atoms": 0.333, "formation_energy_eV_per_atom": -2.147, "structure_is_from": "the Materials Project"}, {"formula": "AgCl", "space_group": "Fm-3m", "share_of_atoms": 0.167, "formation_energy_eV_per_atom": -0.673, "structure_is_from": "the Materials Project"}], "energy_above_that_mixture_meV_per_atom": 44}, "notes_on_the_results": {"notes": ["Through its 6 Cl, Na shares edges with 4 Na and 2 Ag, and a corner with 1 Ag. Through its 4 Cl, Ag shares edges with 2 Na and 2 Ag, and corners with 1 Na and 2 Ag (Ag–Cl–Ag 109°). That count leaves out Rb.", "No moments survive from a start with parallel spins.", "The band gap is direct, at Γ."], "on_the_method": {"known_error": "On compounds with a large volume per atom in our tests, it missed measured formation enthalpies by 0.06 eV per atom and volumes by 1.7% on average. Its competing phases and elements may have used any of our builds. Put on one zero, their energies agreed within 0.13 meV per atom in nine of ten, but about one magnetic run in fifty ended in another state."}}, "run_times": {"relaxation_and_ground_state": ["The learned potential PET-MAD, first guess at the structure, which DFT may not use (12 atoms): 13 s on 4 vCPUs (AMD EPYC).", "r²SCAN+rVV10 single point (12 atoms, 32 k-points, spin-polarised): 27 s on 4 vCPUs (Intel Xeon).", "r²SCAN+rVV10 single point (12 atoms, 120 k-points): 11 s on 16 vCPUs (Intel Xeon).", "r²SCAN+rVV10 relaxation (12 atoms, 32 k-points, 8 steps): 15 s on 16 vCPUs (Intel Xeon).", "r²SCAN+rVV10 single point with band energies (12 atoms, 32 k-points, bands at 88 k-points): 12 s on 16 vCPUs (Intel Xeon).", "r²SCAN+rVV10 single point with band energies (12 atoms, 32 k-points, bands at 5 k-points): 18 s on 4 vCPUs (Intel Xeon).", "Together these used 14 vCPU-minutes."]}}